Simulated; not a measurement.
{"series": "Ions by the loss of NH2 from GaHₙ(NH2), in the gas", "what_changes": "the number of H ligands, n", "about": "These values are gathered from the members' own records, and the series may have further members that aren't given here. A pair of members is compared in the methods that have both. The methods disagree on it if two put it in opposite orders, each by more than any stated margin, and it's otherwise too close to tell if one is within that margin. Signs are counted likewise. A percentage is null where the mean size is within the margin. Agreement between methods doesn't show that they're right.", "quantities": [{"quantity": "the threshold at 0 K of dissociative attachment, with the electron on what is lost, in eV", "methods_and_checks": ["A threshold is the least energy that an electron has to bring for the parts at rest, with no barrier or resonance calculated, and a negative one means that the step gives out energy. Single points in PySCF, in a triple-zeta basis with diffuse functions (quadruple zeta for CCSD(T)), on ωB97X-D3(BJ) structures, with a shared spin–orbit shift and, unless the value is vertical, zero-point energy. A member may never have been made. Each ion has the lowest form that any start reached. Other isomers weren't searched for, and may lie lower. Thresholds of attachment aren't checked against measurements."], "members": [{"member": "e⁻ + Ga(NH2) → Ga + NH2⁻", "ωB97M-V": 2.99, "PBE0-D3(BJ)": 3.04, "r²SCAN-D4": 3.04, "B2GP-PLYP-D3(BJ)": 3.04, "CCSD(T)": 2.97}, {"member": "e⁻ + GaH(NH2) → GaH + NH2⁻", "ωB97M-V": 1.44, "PBE0-D3(BJ)": 1.65, "r²SCAN-D4": 1.74, "B2GP-PLYP-D3(BJ)": 1.57, "CCSD(T)": 1.44}, {"member": "e⁻ + GaH2(NH2) → GaH2 + NH2⁻", "ωB97M-V": 3.29, "PBE0-D3(BJ)": 3.31, "r²SCAN-D4": 3.26, "B2GP-PLYP-D3(BJ)": 3.35, "CCSD(T)": 3.32}], "agreement": {"margin": 0.05, "all methods": {"on_each_member's_sign": {"agree": 3, "disagree": 0}, "on_each_pair's_order": {"agree": 3, "disagree": 0}}, "PBE0-D3(BJ) against ωB97M-V": {"on_each_member's_sign": {"agree": 3, "disagree": 0}, "on_each_pair's_order": {"agree": 3, "disagree": 0}, "mean_difference": 0.0933, "mean_absolute_difference_as_percent_of_the_mean_size": 3.6, "mean_absolute_difference_in_changes_between_members_as_percent_of_their_mean_size": 10.3}, "r²SCAN-D4 against ωB97M-V": {"on_each_member's_sign": {"agree": 3, "disagree": 0}, "on_each_pair's_order": {"agree": 3, "disagree": 0}, "mean_difference": 0.107, "mean_absolute_difference_as_percent_of_the_mean_size": 4.9, "mean_absolute_difference_in_changes_between_members_as_percent_of_their_mean_size": 17.8}, "B2GP-PLYP-D3(BJ) against ωB97M-V": {"on_each_member's_sign": {"agree": 3, "disagree": 0}, "on_each_pair's_order": {"agree": 3, "disagree": 0}, "mean_difference": 0.08, "mean_absolute_difference_as_percent_of_the_mean_size": 3.1, "mean_absolute_difference_in_changes_between_members_as_percent_of_their_mean_size": 4.3}, "CCSD(T) against ωB97M-V": {"on_each_member's_sign": {"agree": 3, "disagree": 0}, "on_each_pair's_order": {"agree": 3, "disagree": 0}, "mean_difference": 0.00333, "mean_absolute_difference_as_percent_of_the_mean_size": 0.6, "mean_absolute_difference_in_changes_between_members_as_percent_of_their_mean_size": 2.7}}}, {"quantity": "the threshold at 0 K of dissociative ionisation, in eV", "methods_and_checks": ["A threshold is the least energy that an electron has to bring for the parts at rest, with no barrier or resonance calculated, and a negative one means that the step gives out energy. Single points in PySCF, in a triple-zeta basis with diffuse functions (quadruple zeta for CCSD(T)), on ωB97X-D3(BJ) structures, with a shared spin–orbit shift and, unless the value is vertical, zero-point energy. A member may never have been made. Each ion has the lowest form that any start reached. Other isomers weren't searched for, and may lie lower. The check that follows covers only the members that are marked as within it. On 16 measured thresholds of dissociative ionisation (of halomethanes, three hydrides and three carbonyls), ωB97M-V is off by a mean of 0.25 eV (2.1%), which passes the limit of 3% that was set beforehand, as do its trends."], "members": [{"member": "e⁻ + Ga(NH2) → Ga⁺ + NH2 + 2 e⁻", "ωB97M-V": 9.58, "PBE0-D3(BJ)": 9.61, "r²SCAN-D4": 9.73, "B2GP-PLYP-D3(BJ)": 9.63, "CCSD(T)": 9.67}, {"member": "e⁻ + GaH(NH2) → GaH⁺ + NH2 + 2 e⁻", "ωB97M-V": 10.56, "PBE0-D3(BJ)": 10.55, "r²SCAN-D4": 10.62, "B2GP-PLYP-D3(BJ)": 10.57, "CCSD(T)": 10.66}, {"member": "e⁻ + GaH2(NH2) → GaH2⁺ + NH2 + 2 e⁻", "ωB97M-V": 10.92, "PBE0-D3(BJ)": 10.9, "r²SCAN-D4": 10.96, "B2GP-PLYP-D3(BJ)": 10.95, "CCSD(T)": 11.04}], "agreement": {"margin": 0.05, "all methods": {"on_each_member's_sign": {"agree": 3, "disagree": 0}, "on_each_pair's_order": {"agree": 3, "disagree": 0}}, "PBE0-D3(BJ) against ωB97M-V": {"on_each_member's_sign": {"agree": 3, "disagree": 0}, "on_each_pair's_order": {"agree": 3, "disagree": 0}, "mean_difference": 0.0, "mean_absolute_difference_as_percent_of_the_mean_size": 0.2, "mean_absolute_difference_in_changes_between_members_as_percent_of_their_mean_size": 3.7}, "r²SCAN-D4 against ωB97M-V": {"on_each_member's_sign": {"agree": 3, "disagree": 0}, "on_each_pair's_order": {"agree": 3, "disagree": 0}, "mean_difference": 0.0833, "mean_absolute_difference_as_percent_of_the_mean_size": 0.8, "mean_absolute_difference_in_changes_between_members_as_percent_of_their_mean_size": 8.2}, "B2GP-PLYP-D3(BJ) against ωB97M-V": {"on_each_member's_sign": {"agree": 3, "disagree": 0}, "on_each_pair's_order": {"agree": 3, "disagree": 0}, "mean_difference": 0.03, "mean_absolute_difference_as_percent_of_the_mean_size": 0.3, "mean_absolute_difference_in_changes_between_members_as_percent_of_their_mean_size": 3.0}, "CCSD(T) against ωB97M-V": {"on_each_member's_sign": {"agree": 3, "disagree": 0}, "on_each_pair's_order": {"agree": 3, "disagree": 0}, "mean_difference": 0.103, "mean_absolute_difference_as_percent_of_the_mean_size": 1.0, "mean_absolute_difference_in_changes_between_members_as_percent_of_their_mean_size": 2.2}}}, {"quantity": "the threshold at 0 K of dissociative attachment, with the electron on what remains, in eV", "methods_and_checks": ["A threshold is the least energy that an electron has to bring for the parts at rest, with no barrier or resonance calculated, and a negative one means that the step gives out energy. Single points in PySCF, in a triple-zeta basis with diffuse functions (quadruple zeta for CCSD(T)), on ωB97X-D3(BJ) structures, with a shared spin–orbit shift and, unless the value is vertical, zero-point energy. A member may never have been made. Each ion has the lowest form that any start reached. Other isomers weren't searched for, and may lie lower. Thresholds of attachment aren't checked against measurements."], "members": [{"member": "e⁻ + Ga(NH2) → Ga⁻ + NH2", "note": "One determinant may give only part of the spin–orbit lowering of the free Ga⁻, so thresholds that produce it may be too high.", "ωB97M-V": 3.49, "PBE0-D3(BJ)": 3.24, "r²SCAN-D4": 3.15, "B2GP-PLYP-D3(BJ)": 3.51, "CCSD(T)": 3.44}, {"member": "e⁻ + GaH(NH2) → GaH⁻ + NH2", "ωB97M-V": 2.06, "PBE0-D3(BJ)": 1.99, "r²SCAN-D4": 1.97, "B2GP-PLYP-D3(BJ)": 2.15, "CCSD(T)": 2.05}, {"member": "e⁻ + GaH2(NH2) → GaH2⁻ + NH2", "ωB97M-V": 2.78, "PBE0-D3(BJ)": 2.74, "r²SCAN-D4": 2.69, "B2GP-PLYP-D3(BJ)": 2.92, "CCSD(T)": 2.85}], "agreement": {"margin": 0.05, "all methods": {"on_each_member's_sign": {"agree": 3, "disagree": 0}, "on_each_pair's_order": {"agree": 3, "disagree": 0}}, "PBE0-D3(BJ) against ωB97M-V": {"on_each_member's_sign": {"agree": 3, "disagree": 0}, "on_each_pair's_order": {"agree": 3, "disagree": 0}, "mean_difference": -0.12, "mean_absolute_difference_as_percent_of_the_mean_size": 4.3, "mean_absolute_difference_in_changes_between_members_as_percent_of_their_mean_size": 14.7}, "r²SCAN-D4 against ωB97M-V": {"on_each_member's_sign": {"agree": 3, "disagree": 0}, "on_each_pair's_order": {"agree": 3, "disagree": 0}, "mean_difference": -0.173, "mean_absolute_difference_as_percent_of_the_mean_size": 6.2, "mean_absolute_difference_in_changes_between_members_as_percent_of_their_mean_size": 17.5}, "B2GP-PLYP-D3(BJ) against ωB97M-V": {"on_each_member's_sign": {"agree": 3, "disagree": 0}, "on_each_pair's_order": {"agree": 3, "disagree": 0}, "mean_difference": 0.0833, "mean_absolute_difference_as_percent_of_the_mean_size": 3.0, "mean_absolute_difference_in_changes_between_members_as_percent_of_their_mean_size": 8.4}, "CCSD(T) against ωB97M-V": {"on_each_member's_sign": {"agree": 3, "disagree": 0}, "on_each_pair's_order": {"agree": 3, "disagree": 0}, "mean_difference": 0.00333, "mean_absolute_difference_as_percent_of_the_mean_size": 1.6, "mean_absolute_difference_in_changes_between_members_as_percent_of_their_mean_size": 8.4}}}]}